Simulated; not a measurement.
{"material": "amorphous SiO₂/largely crystalline HfO₂ with an oxide layer of 50% In and 50% Ti", "family": "dipole layers between amorphous silica and largely crystalline hafnia", "design": {"dopant": "In", "codopant": "Ti", "share": 50}, "added_cations_1e14_per_cm2": {"In": 3.63, "Ti": 3.63}, "method": "Learned potentials made this structure. NEP89 quenched the two films, and PET-MAD relaxed them, and then, with every mass set to 25 u, melted the middle of the stack at 5000 K, held it at 3200 K for 4.5 ps, cooled it to 1400 K in 9 ps and then to 100 K, and relaxed it. r²SCAN at 500 eV (PAW, Γ point, dipole correction) then relaxed it for up to 12 steps, towards 0.12 eV/Å. Atoms tagged 0 stayed where the potentials put them, and those tagged 2 moved as one body. The undoped stacks' and crystalline oxides' values were calculated beforehand in the DFT code, with the same PAW files. A threshold shift is the vacuum step of a blank, which is the same stack with a layer of HfO₂, less this stack's.", "check_against_measurements": "This method missed its check: for six elements, differences between mean shifts were 0.32 V off, where 0.25 was allowed and predicting no change gives 0.44. That supports a large change's direction, and not its size. The other quantities are unchecked. No measured shift was compared for In. Measured with Ti alone, in other stacks: about +0.25 V for 1 nm of its oxide (Maeng et al., Applied Physics Letters 96, 082905, 2010).", "limits": "There is no silicon channel, gate metal or fixed charge, and the layer was put at the interface by hand. The potentials have no explicit long-range electrostatics. PET-MAD's energies favour large dipoles more than r²SCAN's do, so it probably exaggerates differences between layers. The slab's free faces can set its gap. The melt's height is fixed by an assumed volume for each oxide, which the added thickness mostly repeats.", "note": "This is one small glass. Its step scatters from glass to glass by 0.6 to 1.2 V, depending on the layer, so only the mean of many is a prediction. A state's shares are as the DFT code divides it among the atoms, and another division would give other shares.", "zero_of_the_shifts": "The blank only adds HfO₂ to HfO₂, which should shift nothing, yet its vacuum step lies 0.26 ± 0.05 V from that of the stack with no layer, for an unknown cause. So the zero of these shifts is unsure by about that much, and those from the blank were mostly more negative than the measured ones. This layer's mean shift is negative from the blank and positive from the stack with no layer, so the calculation doesn't show which way it moves a threshold.", "threshold_shift_of_all_cells_V": {"mean": -0.048, "standard_error": 0.059, "cells": 126, "mean_from_the_stack_with_no_layer": 0.223}, "r2SCAN": {"vacuum_step_hafnia_less_silica_eV": -1.635, "slab_gap_eV": 3.458, "highest_filled_state_shares": {"O": 0.95, "Si": 0.03, "Hf": 0.01, "Ti": 0.01, "In": 0.01}, "lowest_empty_state_shares": {"O": 0.29, "Si": 0.02, "Hf": 0.0, "Ti": 0.56, "In": 0.13}, "threshold_shift_V": 0.669, "largest_force_left_eV_per_angstrom": 0.074, "dopants": {"In": {"effective_coordination_number": 4.0, "oxygen_bond_angstrom": 2.075, "share_of_its_oxygens_on_Si": 0.75, "share_of_its_oxygens_on_Hf": 0.19}, "Ti": {"effective_coordination_number": 4.03, "oxygen_bond_angstrom": 1.848, "share_of_its_oxygens_on_Si": 0.6, "share_of_its_oxygens_on_Hf": 0.07}}, "Si_O_Si_bridges": 36, "oxygens_on_one_Si": 24, "O_O_bonds": 0}, "HSE06_on_that_structure": {"vacuum_step_hafnia_less_silica_eV": -1.75, "slab_gap_eV": 4.694}, "structure_from_the_learned_potentials": {"cell_angstrom": [10.5, 10.5, 29.0], "elements": "O Si Si Si O O O Si O O O O O O O Si O O Si Si O O Si O O Si O O Si O Si O Si O Si O O O Si O O O O O Si Si O O O Si O O O O Si O O Si O O O O O Si O Si O Si Si Si O O O O Hf O O O Hf Hf O Hf O Hf Hf O O Hf O O O O Hf O O O O Hf Hf O O O Hf O O Hf O O O O Hf O Hf Hf O O Hf Hf Hf O O O O O O O O O Hf O O Hf Hf Hf Hf O O O O Hf O O O O Ti O O O O In O O Ti In O O Ti In In O O O O Ti O O", "tags": "0001010110010101001110110111000101111000000100001001010101111010110001011212121111122222121211121222222211212221121212112122121111212212112221111111111111111111111111", "positions_angstrom": [[7.743, 0.365, 5.582], [9.655, 6.299, 8.201], [7.18, 1.645, 6.457], [8.597, 3.626, 13.994], [1.966, 5.513, 5.784], [2.974, 3.794, 9.822], [10.245, 7.582, 7.416], [1.907, 9.187, 10.299], [2.345, 1.66, 11.015], [6.762, 8.245, 5.388], [7.498, 1.3, 8.035], [0.754, 10.258, 10.694], [8.402, 5.485, 7.55], [4.797, 4.51, 14.641], [0.429, 5.288, 8.123], [9.014, 9.263, 16.185], [3.124, 0.401, 6.809], [3.268, 7.054, 7.546], [3.844, 1.874, 15.962], [3.516, 2.814, 11.058], [9.061, 5.16, 14.479], [9.973, 4.476, 5.831], [5.997, 3.593, 15.197], [6.985, 10.09, 10.156], [5.882, 6.712, 7.375], [3.611, 4.842, 13.586], [10.381, 2.443, 10.528], [1.378, 7.315, 16.247], [1.796, 0.036, 7.678], [5.55, 1.588, 6.258], [4.544, 6.226, 8.133], [1.463, 7.664, 10.781], [3.195, 3.532, 8.225], [9.463, 6.725, 9.747], [10.191, 2.58, 16.431], [0.597, 3.947, 16.547], [0.847, 2.85, 12.964], [1.057, 1.199, 8.573], [6.973, 10.341, 8.584], [4.412, 6.795, 5.248], [4.245, 4.676, 7.751], [9.366, 8.758, 5.396], [4.045, 2.17, 8.334], [1.565, 9.913, 13.522], [7.913, 9.271, 5.977], [8.308, 4.665, 6.153], [7.144, 5.593, 5.349], [2.264, 9.379, 8.724], [2.239, 4.901, 14.319], [2.872, 6.86, 5.969], [5.365, 10.351, 8.226], [4.712, 6.457, 9.706], [7.734, 9.245, 7.626], [3.404, 9.224, 10.968], [6.051, 6.814, 5.763], [8.901, 3.464, 12.426], [7.751, 3.126, 6.127], [10.405, 3.424, 11.835], [3.62, 3.909, 12.259], [5.568, 8.934, 15.525], [3.978, 6.425, 13.04], [1.903, 3.441, 7.213], [0.267, 4.995, 11.494], [0.908, 4.65, 6.69], [8.776, 7.179, 12.29], [4.099, 9.188, 16.122], [0.64, 10.018, 6.707], [0.274, 8.526, 6.216], [4.538, 0.976, 7.376], [0.982, 1.317, 10.197], [1.712, 7.989, 5.578], [0.741, 1.32, 16.267], [6.867, 4.236, 16.363], [2.194, 5.798, 21.93], [9.944, 2.312, 19.672], [10.167, 2.303, 21.724], [8.837, 0.524, 19.467], [2.194, 9.299, 21.933], [4.825, 2.269, 19.626], [4.599, 5.786, 19.613], [1.038, 2.323, 18.494], [9.9, 5.786, 19.654], [3.562, 0.255, 16.37], [3.66, 9.298, 23.331], [6.324, 0.555, 22.229], [7.44, 2.306, 21.931], [4.912, 5.804, 21.747], [6.324, 7.553, 22.229], [3.338, 2.507, 17.408], [4.955, 0.552, 23.703], [3.299, 5.734, 18.001], [7.77, 4.055, 23.747], [10.14, 9.26, 19.589], [6.034, 4.068, 20.042], [0.801, 4.118, 20.1], [7.437, 9.304, 21.934], [6.074, 5.93, 18.258], [3.66, 2.297, 23.331], [8.917, 2.303, 23.311], [10.209, 7.553, 23.678], [7.769, 0.556, 23.746], [10.165, 5.802, 21.724], [3.659, 5.798, 23.329], [4.912, 9.303, 21.748], [0.824, 7.578, 20.017], [2.005, 0.66, 18.08], [2.512, 7.547, 23.747], [9.416, 2.631, 14.985], [2.512, 4.048, 23.747], [4.955, 7.549, 23.704], [1.08, 0.548, 22.212], [6.361, 9.329, 18.219], [2.079, 7.428, 18.207], [1.08, 4.048, 22.209], [3.538, 7.582, 19.817], [2.512, 0.548, 23.752], [7.29, 4.23, 18.291], [8.917, 5.802, 23.311], [2.012, 4.146, 18.33], [3.532, 3.889, 19.717], [10.21, 4.05, 23.68], [8.776, 7.597, 19.98], [10.208, 0.553, 23.679], [4.955, 4.052, 23.705], [6.072, 7.603, 20.114], [4.913, 2.305, 21.748], [6.019, 0.538, 20.113], [6.322, 2.28, 18.237], [4.785, 9.243, 19.586], [8.353, 7.975, 15.435], [2.195, 2.297, 21.933], [7.418, 7.512, 18.527], [1.079, 7.549, 22.209], [8.916, 9.302, 23.311], [7.395, 0.586, 18.098], [7.439, 5.803, 21.932], [3.799, 8.638, 17.617], [8.771, 3.978, 19.781], [7.77, 7.552, 23.746], [6.324, 4.054, 22.23], [10.165, 9.303, 21.724], [1.165, 9.356, 18.148], [0.818, 0.48, 20.071], [8.126, 0.114, 16.308], [5.098, 7.946, 13.959], [5.373, 9.04, 12.658], [9.048, 2.489, 17.634], [3.046, 2.177, 14.65], [6.523, 6.748, 13.913], [0.649, 5.62, 15.243], [10.419, 9.468, 15.468], [9.027, 8.799, 17.794], [8.269, 6.851, 13.998], [3.573, 7.097, 11.17], [0.811, 5.802, 18.257], [5.405, 2.153, 15.704], [1.255, 8.508, 14.593], [1.288, 1.297, 14.143], [5.191, 10.426, 11.089], [4.858, 1.922, 11.073], [0.476, 7.175, 13.629], [7.027, 3.342, 13.989], [3.608, 0.524, 19.307], [10.278, 6.716, 11.379], [3.293, 8.446, 14.906], [8.572, 5.858, 18.07]]}, "structure_after_r2SCAN": {"cell_angstrom": [10.5, 10.5, 29.0], "elements": "O Si Si Si O O O Si O O O O O O O Si O O Si Si O O Si O O Si O O Si O Si O Si O Si O O O Si O O O O O Si Si O O O Si O O O O Si O O Si O O O O O Si O Si O Si Si Si O O O O Hf O O O Hf Hf O Hf O Hf Hf O O Hf O O O O Hf O O O O Hf Hf O O O Hf O O Hf O O O O Hf O Hf Hf O O Hf Hf Hf O O O O O O O O O Hf O O Hf Hf Hf Hf O O O O Hf O O O O Ti O O O O In O O Ti In O O Ti In In O O O O Ti O O", "tags": "0001010110010101001110110111000101111000000100001001010101111010110001011212121111122222121211121222222211212221121212112122121111212212112221111111111111111111111111", "positions_angstrom": [[7.743, 0.365, 5.582], [9.655, 6.299, 8.201], [7.18, 1.645, 6.457], [8.323, 3.494, 13.879], [1.966, 5.513, 5.784], [2.932, 3.766, 9.818], [10.245, 7.582, 7.416], [1.835, 9.153, 10.286], [2.194, 1.674, 11.067], [6.762, 8.245, 5.388], [7.498, 1.3, 8.035], [0.666, 10.222, 10.643], [8.402, 5.485, 7.55], [4.586, 4.462, 14.658], [0.429, 5.288, 8.123], [8.776, 9.099, 16.109], [3.124, 0.401, 6.809], [3.268, 7.054, 7.546], [3.591, 1.751, 15.822], [3.413, 2.774, 11.069], [8.819, 5.024, 14.355], [9.973, 4.476, 5.831], [5.77, 3.479, 15.124], [6.965, 10.1, 10.161], [5.882, 6.712, 7.375], [3.423, 4.802, 13.58], [10.238, 2.367, 10.49], [1.14, 7.17, 16.137], [1.796, 0.036, 7.678], [5.55, 1.588, 6.258], [4.544, 6.226, 8.133], [1.359, 7.628, 10.746], [3.195, 3.532, 8.225], [9.408, 6.737, 9.729], [9.897, 2.426, 16.313], [0.293, 3.797, 16.442], [0.561, 2.829, 12.99], [1.057, 1.199, 8.573], [6.973, 10.341, 8.584], [4.412, 6.795, 5.248], [4.245, 4.676, 7.751], [9.366, 8.758, 5.396], [4.045, 2.17, 8.334], [1.263, 9.779, 13.406], [7.913, 9.271, 5.977], [8.308, 4.665, 6.153], [7.144, 5.593, 5.349], [2.264, 9.379, 8.724], [2.061, 4.819, 14.332], [2.872, 6.86, 5.969], [5.365, 10.351, 8.226], [4.692, 6.462, 9.71], [7.734, 9.245, 7.626], [3.317, 9.17, 10.989], [6.051, 6.814, 5.763], [8.643, 3.336, 12.31], [7.751, 3.126, 6.127], [10.174, 3.354, 11.787], [3.48, 3.875, 12.259], [5.335, 8.793, 15.486], [3.759, 6.377, 13.013], [1.903, 3.441, 7.213], [0.048, 4.921, 11.463], [0.908, 4.65, 6.69], [8.563, 7.09, 12.212], [3.854, 9.069, 16.045], [0.64, 10.018, 6.707], [0.274, 8.526, 6.216], [4.538, 0.976, 7.376], [0.889, 1.287, 10.182], [1.712, 7.989, 5.578], [0.473, 1.189, 16.142], [6.695, 4.062, 16.279], [1.909, 5.638, 21.848], [9.691, 2.144, 19.581], [9.882, 2.143, 21.641], [8.563, 0.358, 19.38], [1.91, 9.139, 21.85], [4.57, 2.113, 19.563], [4.322, 5.633, 19.526], [0.789, 2.163, 18.413], [9.638, 5.63, 19.566], [3.345, 0.141, 16.291], [3.376, 9.138, 23.248], [6.04, 0.395, 22.146], [7.155, 2.146, 21.848], [4.628, 5.644, 21.664], [6.04, 7.392, 22.146], [3.016, 2.406, 17.218], [4.671, 0.392, 23.62], [3.026, 5.592, 17.923], [7.486, 3.895, 23.665], [9.871, 9.108, 19.506], [5.762, 3.911, 19.973], [0.535, 3.966, 20.004], [7.153, 9.144, 21.851], [5.799, 5.763, 18.174], [3.376, 2.137, 23.248], [8.632, 2.143, 23.229], [9.925, 7.393, 23.595], [7.484, 0.396, 23.664], [9.881, 5.642, 21.641], [3.374, 5.638, 23.246], [4.627, 9.143, 21.665], [0.546, 7.416, 19.926], [1.742, 0.518, 17.949], [2.228, 7.387, 23.664], [9.075, 2.474, 14.897], [2.228, 3.888, 23.664], [4.671, 7.389, 23.621], [0.796, 0.388, 22.129], [6.099, 9.177, 18.148], [1.801, 7.28, 18.111], [0.796, 3.888, 22.126], [3.259, 7.436, 19.726], [2.227, 0.387, 23.669], [7.026, 4.075, 18.224], [8.632, 5.642, 23.228], [1.744, 3.992, 18.211], [3.267, 3.717, 19.595], [9.926, 3.89, 23.597], [8.497, 7.445, 19.909], [9.923, 0.392, 23.596], [4.671, 3.891, 23.622], [5.784, 7.44, 20.026], [4.628, 2.145, 21.665], [5.745, 0.379, 20.036], [6.052, 2.127, 18.159], [4.507, 9.092, 19.496], [8.116, 7.825, 15.341], [1.91, 2.136, 21.85], [7.15, 7.353, 18.458], [0.795, 7.389, 22.126], [8.631, 9.142, 23.228], [7.13, 0.435, 18.01], [7.154, 5.643, 21.849], [3.524, 8.509, 17.527], [8.506, 3.808, 19.692], [7.486, 7.392, 23.663], [6.04, 3.894, 22.147], [9.881, 9.142, 21.641], [0.9, 9.216, 18.067], [0.541, 0.327, 19.992], [7.882, -0.056, 16.237], [4.918, 7.847, 13.895], [5.293, 8.944, 12.631], [8.802, 2.304, 17.555], [2.856, 1.962, 14.455], [6.284, 6.59, 13.832], [0.386, 5.475, 15.142], [10.192, 9.302, 15.41], [8.782, 8.619, 17.711], [8.027, 6.717, 13.89], [3.421, 7.008, 11.104], [0.534, 5.654, 18.149], [5.161, 2.04, 15.611], [1.026, 8.378, 14.491], [1.044, 1.179, 14.014], [5.136, 10.361, 11.07], [4.73, 1.852, 11.095], [0.287, 7.037, 13.489], [6.743, 3.246, 13.863], [3.351, 0.398, 19.173], [10.138, 6.67, 11.4], [3.051, 8.382, 14.809], [8.3, 5.706, 18.004]]}, "run_times": ["melt and quench of 2 cells with the learned potential PET-MAD, 64 runs (166 atoms): 2,006 to 6,057 s each on 4 vCPUs (AMD EPYC, Intel Xeon).", "r²SCAN relaxation, 127 runs (166 atoms): 87 to 971 s each on 16 vCPUs (AMD EPYC, Intel Xeon).", "HSE06 single point, 4 runs (166 atoms): 554 to 1,938 s each on 16 vCPUs (AMD EPYC, Intel Xeon)."]}